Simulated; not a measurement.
{"step": "PFO* → PO* + F*", "face": "Pt(111)", "about": "Part of a network of reactions for the thermal atomic layer deposition of Pt on itself. The slab was cut from the crystal at rev-vdW-DF2's lattice (a = 3.954 Å), and is 6.8 Å thick, with its lowest 50% of atoms held. In rev-vdW-DF2's tests of this slab with Cl, CO and an adatom, a finer k-mesh than the energies' moved an energy of adsorption by up to 0.02 eV (1.5%), a wider cell (where the site was the same) by 0.03 eV (1.7%), and more held layers by 0.04 eV (2.7%), where the percentages are of those energies' mean size.", "method": "Plane-wave PAW DFT in our DFT code. rev-vdW-DF2 made the structures and vibrations, from starts that learned potentials proposed, and r²SCAN+rVV10, optB88-vdW and RPBE are single points on those structures. optB88-vdW is close kin to rev-vdW-DF2, so their agreement shows little, and RPBE has no dispersion, so it binds large fragments too weakly. A star marks what is adsorbed. Each fragment is alone in its cell on a clean face, where a film that grows is crowded and rough. Energies are electronic, with no zero-point energy unless they say so. The slab is Pt76, with its lowest 38 atoms held, in a cell of 1.29 nm² by 22.5 Å, with a dipole correction. Its k-mesh is 2×2 shifted for structures and 3×3 shifted for energies, which are extrapolated from a Gaussian smearing of 0.2 eV. Each energy had a search for lower electronic states. rev-vdW-DF2's also tested for a magnet, and the other methods have spin only where it found one. Wavenumbers are with the slab held still, so by the reduced mass the stretch of a bond to one of its atoms is too low, by up to about half where that atom is much the lighter. Reactants and products are each at their lowest found, and apart, from runs that aren't among those timed here. Atoms count as bonded within 1.22 times the sum of their covalent radii plus 0.1 Å, and hollows of different stacking aren't told apart.", "search": "The learned potential PET-MAD began 18 scans and 40 guesses with the bonds half made, and refined the lowest, which it also tried at 24 other places. Another learned potential climbed from 32 copies of the lowest tops. DFT tried 1 of the lowest paths, and a lower one may exist. Moves between sites and conformers are taken to be faster than the step. One calculator jumped between all these structures, which is the likely cause of any warning on its trajectory's energy.", "known_errors": ["Against 15 barriers of small molecules on Ru, Rh, Ir and NiAl, derived from measurements (three are those of functionals that match molecular beams, one of them RPBE), the mean absolute error was 0.41 eV (46% of the mean size) in rev-vdW-DF2, 0.50 (55%) in r²SCAN+rVV10, 0.35 (39%) in optB88-vdW and 0.16 (18%) in RPBE. On average rev-vdW-DF2 put the 7 from the gas 0.56 eV (77%) too low, the 5 splittings on the surface 0.29 eV (31%) too low and the 3 recombinations 0.28 eV (22%) too high. In rev-vdW-DF2, 29 differences between them of over 0.2 eV (0.87 on average) were 58% off, and 86% had the right sign. So rev-vdW-DF2 missed our pass mark (0.2 eV and 25%, with differences under 50% off and 85% right in sign). RPBE met it. Trends between faces are barely tested. No measured case had a halogen, a precursor or a large ligand, or was on Mo or a silicide.", "A random 162 steps were searched again on PET-MAD alone, about three times as hard and from another seed. In rev-vdW-DF2 its top was over 0.1 eV lower (about 14% of a typical barrier) in 24, and that much higher in 11. Only 10 of the lower ones were converged saddles that lead to the products, and those were at most 0.5 eV lower.", "As a test of the program alone, VASP made r²SCAN+rVV10 single points on the same structures for 1099 steps of smaller fragments without spin. Its barriers differed from our DFT code's by a mean 0.004 eV (0.6% of their mean size), and by at most 0.03."], "outcome": "The top is a saddle that was converged on DFT's forces, with a negative curvature along its mode. DFT relaxations from its two sides gave the structures before and after it. Those could stop at 0.05 eV/Å, so either may be a shelf and no true minimum.", "top_above_the_reactants_eV": {"rev-vdW-DF2": 1.1, "r²SCAN+rVV10": 1.24, "optB88-vdW": 1.07, "RPBE": 1.03, "range": "0.21 eV, 19% of their mean size (0.17 eV without RPBE)"}, "reaction_energy_eV": {"rev-vdW-DF2": 0.84, "r²SCAN+rVV10": 0.89, "optB88-vdW": 0.82, "RPBE": 0.69, "range": "0.20 eV, 25% of their mean size (0.07 eV without RPBE)", "signs": "agree"}, "rates": {"about": "By transition-state theory, at kT/h over the highest in free energy of the top and the two sides, with no tunnelling, diffusion or count of equivalent paths. Where two fragments meet, a constant is per site, and is to be multiplied by both coverages. The adsorbate's atoms vibrate harmonically on a rigid slab, with imaginary modes and those under 50 cm⁻¹ raised to that, which understates the entropy of what is loosely bound.", "°C": [200, 300, 400], "forward": {"rev-vdW-DF2_zero_point_change_to_the_top_eV": -0.05, "rev-vdW-DF2_prefactor_over_the_top_at_300_°C_per_s": "1.5e+13", "log10_rate_constant_per_s": {"rev-vdW-DF2": [1.9, 3.9, 5.3], "r²SCAN+rVV10": [0.4, 2.7, 4.3], "optB88-vdW": [2.2, 4.1, 5.5], "RPBE": [2.6, 4.5, 5.8], "range": [2.2, 1.8, 1.5], "range_without_RPBE": [1.8, 1.4, 1.2]}}, "backward": {"rev-vdW-DF2_zero_point_change_to_the_top_eV": -0.01, "rev-vdW-DF2_prefactor_over_the_top_at_300_°C_per_s": "2.8e+12", "log10_rate_constant_per_s": {"rev-vdW-DF2": [9.8, 10.3, 10.6], "r²SCAN+rVV10": [8.8, 9.5, 9.9], "optB88-vdW": [9.9, 10.4, 10.7], "RPBE": [8.9, 9.5, 10.0], "range": [1.1, 0.9, 0.8], "range_without_RPBE": [1.1, 0.9, 0.8]}}}, "in_rev-vdW-DF2": {"apart": {"PFO*": "O to 1 Pt; P to 3 Pt", "F*": "F to 1 Pt", "PO*": "P to 3 Pt"}, "along_the_path": {"before": {"eV_against_the_top_on_the_structures_mesh": -0.99, "parting_P2–F3_Å": 1.58, "bonded": "O to 1 Pt; P to 3 Pt"}, "top": {"eV_against_the_top_on_the_structures_mesh": 0.0, "parting_P2–F3_Å": 2.28, "bonded": "P to 3 Pt; F to 1 Pt"}, "after": {"eV_against_the_top_on_the_structures_mesh": -0.2, "parting_P2–F3_Å": 3.37, "bonded": "P to 3 Pt; F to 1 Pt"}}, "at_the_top": {"bonds_to_the_slab_Å": {"P2–Pt(s)": [2.25, 2.25, 2.49], "F3–Pt(s)": [2.08]}, "own_bonds_Å": {"O1–P2": 1.48}, "bader_charge_e": -0.14, "bader_charges_e": {"O1": -1.25, "P2": 1.7, "F3": -0.58}, "work_function_eV": {"clean": 5.95, "with_it": 6.57}, "d_band_centre_of_the_bonded_atoms_when_clean_eV": -2.18, "largest_move_of_a_slab_atom_Å": 0.13, "wavenumbers_cm-1": "202i 110 130 135 200 290 305 392 1229", "structure_Å": "O1 0.00 0.00 3.08; P2 0.35 0.04 1.65; F3 2.59 0.29 2.01; Pt(s) -1.60 -0.18 0.12; Pt(s) 0.96 -1.41 0.05; Pt(s) 0.61 1.60 0.05; Pt(s) 3.30 0.38 0.06"}}, "run_times": ["a search for a fragment's poses with the learned potential PET-MAD (79 atoms): 605 s on 16 vCPUs (AMD EPYC).", "a search for a step's saddles with the learned potential PET-MAD (79 atoms): 1,044 s on 16 vCPUs (Intel Xeon).", "rev-vdW-DF2 search for a saddle and its ends in our DFT code, with the learned potential PET-MAD choosing the steps (79 atoms): 779 s on 16 vCPUs (Intel Xeon).", "rev-vdW-DF2 relaxation of a slab in our DFT code (76 atoms): 85 s on 16 vCPUs (Intel Xeon).", "rev-vdW-DF2 single point on a slab in our DFT code, with a search for lower electronic states, 3 runs (76 to 79 atoms): 46 to 862 s each on 16 vCPUs (AMD EPYC, Intel Xeon).", "r²SCAN+rVV10 single point on a slab in our DFT code, with a search for lower electronic states, 2 runs (76 to 79 atoms): 208 to 225 s each on 16 vCPUs (AMD EPYC).", "optB88-vdW single point on a slab in our DFT code, with a search for lower electronic states, 2 runs (76 to 79 atoms): 71 to 101 s each on 16 vCPUs (AMD EPYC).", "RPBE single point on a slab in our DFT code, with a search for lower electronic states, 2 runs (76 to 79 atoms): 78 to 152 s each on 16 vCPUs (AMD EPYC, Intel Xeon).", "searches for saddles and their ends with a learned potential, and not DFT (79 atoms): 12 s on one shared H100.", "rev-vdW-DF2 force constants of an adsorbate by finite differences in our DFT code (79 atoms): 534 s on 16 vCPUs (AMD EPYC)."]}